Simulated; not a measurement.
{"formula": "Rb2P3", "space_group": "Fmmm", "property": "spin–orbit splittings at the band edges", "method": {"name": "r²SCAN with spin–orbit coupling", "program": "dft", "known_error": "In our tests on 11 semiconductors with no atom heavier than tellurium, r²SCAN's split-off energies were typically 5% under the measured ones (in Carrier and Wei, arXiv:cond-mat/0403409), while its gaps are usually too narrow, and its spin splittings have had only one test against measurement (Sakano et al., arXiv:1205.3005)."}, "notes": ["The bands, and so the gap, were made self-consistent with spin–orbit coupling, with no atom moved.", "The crystal has an inversion, which with time reversal keeps every level twofold, so no band's spins are split.", "Coordinates of k are in the reciprocal axes of the conventional cell."], "caution": "The crystal's structure or ground state is in some doubt; see the notes after the results.", "structure": {"cell": {"a": 8.931, "b": 9.609, "c": 14.53}, "sites": [["Rb", "8f", 0.25, 0.25, 0.25], ["Rb", "8h", 0, 0.22, 0], ["P", "8i", 0, 0, 0.3508], ["P", "16n", 0.2083, 0, 0.4259]], "relaxed_in": "r²SCAN+rVV10", "starting_structure": "a measured one from the Crystallography Open Database"}, "values": {"r²SCAN_gap_without_the_coupling_eV": 0.97, "r²SCAN_gap_with_the_coupling_eV": 0.97, "valence_top_at": "zone-boundary point k = (0, 1, 0)", "conduction_bottom_at": "zone-boundary point k = (0, 1, 0)", "valence_spin_splitting_meV": 0, "valence_spin_splitting_coefficient_α_eV_Å": 0, "conduction_spin_splitting_meV": 0, "conduction_spin_splitting_coefficient_α_eV_Å": 0}, "ground_state": {"method": "r²SCAN+rVV10", "program": "dft", "energy_above_hull_meV_per_atom": 0, "magnetic_order": "none"}, "notes_on_the_results": {"notes": ["Without the coupling, neither edge is a threefold level that lies clear of the other bands, so no split-off energy is given.", "The remaining notes are on the crystal's structure and ground state.", "At its size, the gap in r²SCAN+rVV10 is typically 20 to 40% too narrow, by our tests, and can be under half the real one."]}, "run_times": {"this_property": ["r²SCAN single point, 2 runs (10 atoms): 9 s (32 k-points) and 14 s (147 k-points) on 4 vCPUs (AMD EPYC).", "r²SCAN single point with band energies, 2 runs (10 atoms, 32 k-points): 5 s (bands at 19 k-points) and 14 s (bands at 65 k-points) on 4 vCPUs (AMD EPYC).", "r²SCAN+SOC single point with band energies (10 atoms, 32 k-points, with a search for the band edges over many further k-points): 15 s on 16 vCPUs (AMD EPYC).", "Together these used 6.8 vCPU-minutes."]}}